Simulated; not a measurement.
{"material": "amorphous Ge₃₀Se₆₁Te₉", "nominal_atomic_percent": {"Ge": 30.0, "Se": 61.0, "Te": 9.0}, "how_its_cells_were_made": "A learned potential (a NEP) cooled 6 melts of about 100 atoms (starting temperature 1200 K) at 0.7 K/ps, under 0.3 GPa, and another, PET-MAD, annealed them. VASP, in r²SCAN+rVV10 without spin, then relaxed each glass's atoms and volume at 0 K. The melts were cooled under a load, which was chosen to bring six trial glasses near their measured densities. So fast a quench leaves more disorder than a real glass has, and the composition may really crystallise or unmix.", "cells": 6, "density": {"method": "The volume that VASP's r²SCAN+rVV10 gave after the learned potential's quench.", "known_error": "It was about 4% under the measured density in 32 chalcogenide glasses and films.", "g_per_cm3": 4.33}, "thermal_conductivity": {"method": "Calculated by the harmonic theory of Allen and Feldman, in r²SCAN+rVV10 without spin, by our plane-wave PAW DFT code. That relaxed each cell's atoms again at its volume, to 0.003 eV/Å, and found its force constants by perturbation theory, at 300 eV and Γ. They were interpolated to 4×4×4 wavevectors, with the long-ranged forces of the Born charges. A mode's diffusivity sums its couplings to the others by the heat flux, and we gave that sum's delta function a Gaussian's standard deviation of 0.38 to 0.4 meV, which is four spacings of the lower half of the modes. The modes have Bose–Einstein statistics, and the structure is frozen at every temperature. Anharmonicity, the long free paths of sound waves, any electrons' heat and a film's interfaces are left out.", "known_error": "It usually reads low, and it failed its check on changes. For about 35 chalcogenide glasses and films at room temperature, it gave a median of about 0.75 of the measured value, and 0.6 to 1.15 for eight in ten. Most bulk selenides read about 0.7, as did Ge₂Sb₂Te₅, the best-measured film, while one laboratory's films and two Te-rich glasses mostly read high. It followed the changes among bulk Ge–Ga–Se glasses, but among like tellurides it did worse than assuming none. Other temperatures are unchecked, and many such glasses soften or crystallise below 600 K.", "numerical_tests": "In tests on about ten chalcogenide cells, another k-point moved the value at 300 K by up to 4%, and the recommended 500 eV by about 1% at most. Leaving out the Born charges' forces lowered it by 2 to 6%. VASP's force constants, with our own sum, gave 7% more in one cell. Twice the atoms moved GeSe₂'s by −1 ± 3%.", "at_300_k_w_per_m_k": 0.143, "its_standard_error_over_the_cells": 0.002, "by_cell_at_300_k_w_per_m_k": {"1": 0.147, "2": 0.14, "3": 0.145, "4": 0.145, "5": 0.147, "6": 0.132}, "thermal_diffusivity_at_300_k_mm2_per_s": 0.114, "by_temperature_w_per_m_k": {"100 K": 0.127, "150 K": 0.135, "200 K": 0.139, "250 K": 0.141, "300 K": 0.143, "400 K": 0.144, "500 K": 0.145, "600 K": 0.145}}, "minimum_thermal_conductivity": {"method": "Cahill and Pohl's formula, for comparison, with the speeds of sound from Voigt's averages of VASP's r²SCAN+rVV10 elastic constants. For those a learned potential proposed how the ions follow a strain.", "known_error": "It reads high. For about 35 chalcogenides, the value at 300 K was a median 1.3 times the measured one, and 1.1 to 2.1 for eight in ten. Such cells' Young's moduli average about 14% under the measured ones, so the speeds are probably a little low.", "longitudinal_and_transverse_speeds_km_per_s": [2.18, 1.18], "at_300_k_w_per_m_k": 0.25, "at_high_temperature_w_per_m_k": 0.25}, "thermodynamics": {"method": "Our harmonic sums over the same r²SCAN+rVV10 modes of our DFT code, at constant volume.", "known_error": "They weren't checked against measurements. They leave out anharmonicity, expansion, the glass transition and the configurational entropy.", "heat_capacity_j_per_g_k": {"100 K": 0.208, "150 K": 0.25, "200 K": 0.271, "250 K": 0.282, "300 K": 0.289, "400 K": 0.296, "500 K": 0.3, "600 K": 0.302}, "vibrational_entropy_at_300_k_j_per_k_and_mole_of_atoms": 40.7, "zero_point_energy_mev_per_atom": 27.7}, "vibrations": {"method": "Our sums over the same harmonic r²SCAN+rVV10 modes and Allen–Feldman diffusivities of our DFT code, with the cells pooled. A participation ratio is 1 where all atoms share a mode's energy equally.", "known_error": "They weren't checked against measurements. In four cells of various glasses, VASP's wavenumbers agreed within about 5 cm⁻¹ (root mean square). So small a cell describes the lowest band poorly, and overstates a localised mode's participation ratio.", "columns": ["per cent of the modes", "their mean diffusivity in mm²/s", "per cent of the conductivity at 300 K", "their mean participation ratio at Γ", "per cent of the infrared intensity at Γ, by the Born charges of every cell"], "by_wavenumber_per_cm": {"0 to 20": [2.8, 0.454, 11.6, 0.4, 0.1], "20 to 40": [8.2, 0.289, 22.0, 0.43, 0.5], "40 to 60": [9.9, 0.209, 19.0, 0.44, 0.9], "60 to 80": [11.4, 0.157, 16.5, 0.45, 1.6], "80 to 100": [10.7, 0.118, 11.5, 0.44, 3.0], "100 to 120": [7.8, 0.089, 6.3, 0.38, 3.3], "120 to 140": [4.4, 0.057, 2.2, 0.3, 1.3], "140 to 160": [2.6, 0.022, 0.5, 0.17, 1.8], "160 to 180": [2.5, 0.014, 0.3, 0.09, 2.3], "180 to 200": [5.3, 0.015, 0.7, 0.12, 3.8], "200 to 220": [5.1, 0.014, 0.6, 0.1, 5.9], "220 to 240": [4.2, 0.015, 0.5, 0.1, 12.2], "240 to 260": [6.2, 0.048, 2.4, 0.17, 30.0], "260 to 280": [6.4, 0.051, 2.6, 0.19, 14.3], "280 to 300": [6.2, 0.035, 1.7, 0.18, 9.2], "300 to 320": [5.7, 0.029, 1.3, 0.15, 8.3], "320 to 340": [0.9, 0.011, 0.1, 0.07, 1.5]}}, "dielectric_response": {"method": "Perturbation theory in r²SCAN+rVV10 by our DFT code, on one shifted k-point, with the ions' part from the harmonic modes at Γ. One soft mode can dominate that part in a cell, so these are medians over every cell.", "known_error": "These weren't checked against measurements, and defect levels in a quenched cell's gap can inflate them. In 99 chalcogenide cells the electronic constant was a median 6% above that of a method in VASP, and the static one 9%.", "electronic_dielectric_constant": 6.9, "static_dielectric_constant": 9.57, "mean_born_charges_e": {"Ge": 2.39, "Se": -1.21, "Te": 0.22}}, "run_times": ["r²SCAN+rVV10 relaxation, perturbation theory with a field and Allen–Feldman sums in our DFT code, 6 runs (100 atoms): 1,062 to 1,398 s each on 16 vCPUs (AMD EPYC)."]}